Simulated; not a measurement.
{"formula": "NbNi5Ga4", "space_group": "P4/mmm", "property": "electric field gradients and quadrupole couplings", "method": {"name": "r²SCAN", "program": "our DFT code", "known_error": "In our tests on 74 crystals, 83 quadrupole couplings of various elements lay typically 10% from the measured ones, and within 25% four times in five, though small ones can be far off."}, "notes": ["The gradients are for atoms at rest. Vzz is the tensor's principal value of largest size. A coupling is the size of eQVzz/h, for the isotope's tabulated quadrupole moment Q (Stone, IAEA, INDC(NDS)-0833, 2021). A site's number counts its element's sites in the structure's order."], "caution": "Some of these results are doubtful; see the notes after them.", "values": {"sites": {"Nb": {"Vzz_1e21_V_per_m2": -0.28, "asymmetry": 0.0, "isotope": "93Nb", "quadrupole_coupling_size_MHz": 2.14, "highest_NQR_line_MHz": 0.356}, "Ni1": {"Vzz_1e21_V_per_m2": 0.54, "asymmetry": 0.0, "isotope": "61Ni", "quadrupole_coupling_size_MHz": 2.1, "highest_NQR_line_MHz": 1.05}, "Ni2": {"Vzz_1e21_V_per_m2": -0.61, "asymmetry": 0.0, "isotope": "61Ni", "quadrupole_coupling_size_MHz": 2.4, "highest_NQR_line_MHz": 1.2}, "Ni3": {"Vzz_1e21_V_per_m2": 0.41, "asymmetry": 0.0, "isotope": "61Ni", "quadrupole_coupling_size_MHz": 1.59, "highest_NQR_line_MHz": 0.796}, "Ga1": {"Vzz_1e21_V_per_m2": -0.45, "asymmetry": 0.0, "Vzz_axis": "along c", "isotope": "69Ga", "quadrupole_coupling_size_MHz": 1.85, "highest_NQR_line_MHz": 0.923}, "Ga2": {"Vzz_1e21_V_per_m2": -0.55, "asymmetry": 0.0, "Vzz_axis": "along c", "isotope": "69Ga", "quadrupole_coupling_size_MHz": 2.28, "highest_NQR_line_MHz": 1.14}}}, "structure": {"cell": {"a": 2.834, "c": 15.354}, "sites": [["Nb", "1a", 0, 0, 0], ["Ni", "1d", 0.5, 0.5, 0.5], ["Ni", "2h", 0.5, 0.5, 0.1194], ["Ni", "2h", 0.5, 0.5, 0.3076], ["Ga", "2g", 0, 0, 0.2109], ["Ga", "2g", 0, 0, 0.4039]], "relaxed_in": "r²SCAN", "starting_structure": "a calculated one from the Alexandria database"}, "ground_state": {"method": "r²SCAN", "program": "our DFT code", "energy_above_hull_meV_per_atom": 66, "magnetic_order": "none"}, "notes_on_the_results": {"notes": ["At Ga1, a coarser mesh of k-points changes the gradient by 7%.", "By Löwdin's projections, Ga1's p orbital along the axis of Vzz holds 0.89 electrons, and the two across it 0.83 each on average; Ga2's p orbital along the axis of Vzz holds 0.84 electrons, and the two across it 0.82 each on average. These counts move charge from anions to cations, so they compare only between sites with like neighbours, and to about 0.03 electron. In our tests an imbalance of under 0.2 electron followed the gradient poorly.", "The gradient at Ni1, Ni2 and Ni3 is less sure than the known error says. In our repeats of gradients over 0.3 × 10²¹ V/m² that passed our other checks, our DFT code's and VASP's sizes differed by over a quarter at 17 of 48 sites of Ni and 12 of 44 of Ir, against 4% of all others.", "At Nb, Ni1, Ni2 and Ni3, a coarser mesh of k-points may change the gradient by up to a quarter, or by 0.04 × 10²¹ V/m² where it is small."]}, "run_times": {"this_property": ["Our DFT code, r²SCAN single point with electric field gradients (10 atoms, 3,200 k-points): 32 s on 16 vCPUs (Intel Xeon).", "Our DFT code, r²SCAN single point with electric field gradients (10 atoms, 1,452 k-points): 80 s on 4 vCPUs (Intel Xeon).", "Our DFT code, r²SCAN single point (10 atoms, 864 k-points): 59 s on 4 vCPUs (Intel Xeon).", "Together these used 18 vCPU-minutes."]}}